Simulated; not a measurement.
{"formula": "Zr4IrPd", "space_group": "Cmmm", "property": "Bader charges", "method": {"name": "r²SCAN, with Bader's analysis of the density", "program": "our DFT code", "known_error": "In our tests on over 100 crystals, our DFT code's and VASP's mean charges of an element differed by 0.01 e in the median, and by about 0.3 e at most, in perchlorates, where our DFT code's match a calculation with all the electrons."}, "notes": ["A Bader charge is not an oxidation state: in a salt it's usually smaller, and in an alloy it also counts how the atoms share the space.", "Our own script averages the atoms' charges, and gives any maximum of the density on a bond between two like atoms of a non-metal or metalloid to those atoms.", "Electrons between the atoms, as in an electride, count as an atom's unless the density has a maximum there.", "The values leave out spin–orbit coupling."], "caution": "Some of these results are doubtful; see the notes after them.", "structure": {"cell": {"a": 4.705, "b": 10.66, "c": 4.696}, "sites": [["Zr", "4i", 0, 0.3443, 0], ["Zr", "4j", 0, 0.1537, 0.5], ["Ir", "2a", 0, 0, 0], ["Pd", "2c", 0.5, 0, 0.5]], "relaxed_in": "r²SCAN", "starting_structure": "a calculated one from the Open Quantum Materials Database"}, "values": {"mean_charges_e": {"Zr": null, "Ir": -2.11, "Pd": -1.35}, "mean_basin_volumes_Å3": {"Zr": 16.8, "Ir": 26.4, "Pd": 21.8}, "electrons_outside_the_atoms_per_formula_unit": null}, "ground_state": {"method": "r²SCAN", "program": "our DFT code", "energy_above_hull_meV_per_atom": 31, "magnetic_order": "none"}, "notes_on_the_results": {"notes": ["The density has maxima away from the nuclei, whose 0.44 electrons per formula unit belong to no atom.", "Some are so faint that a small change of the density could remove them. Zr has +0.98 e with them and about +0.86 without, so its charge is not settled."]}, "run_times": {"this_property": ["Our DFT code, r²SCAN single point with Bader charges (6 atoms, 864 k-points): 35 s on 4 vCPUs (AMD EPYC)."]}}